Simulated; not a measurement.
{"material": "amorphous SiO₂/largely crystalline HfO₂ with an oxide layer of 75% Sr and 25% Tc", "family": "dipole layers between amorphous silica and largely crystalline hafnia", "design": {"dopant": "Tc", "codopant": "Sr", "share": 75}, "added_cations_1e14_per_cm2": {"Sr": 5.44, "Tc": 1.81}, "method": "Learned potentials made this structure. NEP89 quenched the two films, and PET-MAD relaxed them, and then, with every mass set to 25 u, melted the middle of the stack at 5000 K, held it at 3200 K for 4.5 ps, cooled it to 1400 K in 9 ps and then to 100 K, and relaxed it. r²SCAN at 500 eV (PAW, Γ point, dipole correction) then relaxed it for up to 12 steps, towards 0.12 eV/Å. Atoms tagged 0 stayed where the potentials put them, and those tagged 2 moved as one body. The undoped stacks' and crystalline oxides' values were calculated beforehand in the DFT code, with the same PAW files. A threshold shift is the vacuum step of a blank, which is the same stack with a layer of HfO₂, less this stack's. In trials with Tc alone, no chain of bonds joined the silica to the hafnia in 8 of 11 cells. The shift of such a cell is that of two separate faces with the oxide between them, and not of a bonded gate stack.", "check_against_measurements": "This method missed its check: for six elements, differences between mean shifts were 0.32 V off, where 0.25 was allowed and predicting no change gives 0.44. That supports a large change's direction, and not its size. The other quantities are unchecked. Measured with Sr alone, in other stacks: the most negative of five caps of unknown dose (Kirsch et al., Applied Physics Letters, 2008), whose shifts were 0.25 to 0.6 V in size (Sivasubramani et al., VLSI Symposium 2007). No measured shift was compared for Tc.", "limits": "There is no silicon channel, gate metal or fixed charge, and the layer was put at the interface by hand. The potentials have no explicit long-range electrostatics. PET-MAD's energies favour large dipoles more than r²SCAN's do, so it probably exaggerates differences between layers. The slab's free faces can set its gap. The melt's height is fixed by an assumed volume for each oxide, which the added thickness mostly repeats.", "note": "This is one small glass. Its step scatters from glass to glass by 0.6 to 1.2 V, depending on the layer, so only the mean of many is a prediction. A state's shares are as the DFT code divides it among the atoms, and another division would give other shares.", "zero_of_the_shifts": "The blank only adds HfO₂ to HfO₂, which should shift nothing, yet its vacuum step lies 0.26 ± 0.05 V from that of the stack with no layer, for an unknown cause. So the zero of these shifts is unsure by about that much, and those from the blank were mostly more negative than the measured ones.", "threshold_shift_of_all_cells_V": {"mean": -0.883, "standard_error": 0.09, "cells": 110, "mean_from_the_stack_with_no_layer": -0.602}, "r2SCAN": {"vacuum_step_hafnia_less_silica_eV": -0.641, "slab_gap_eV": 1.785, "highest_filled_state_shares": {"O": 0.95, "Si": 0.02, "Hf": 0.01, "Tc": 0.0, "Sr": 0.01}, "lowest_empty_state_shares": {"O": 0.46, "Si": 0.0, "Hf": 0.01, "Tc": 0.51, "Sr": 0.01}, "threshold_shift_V": -0.375, "largest_force_left_eV_per_angstrom": 0.137, "dopants": {"Sr": {"effective_coordination_number": 5.91, "oxygen_bond_angstrom": 2.523, "share_of_its_oxygens_on_Si": 0.53, "share_of_its_oxygens_on_Hf": 0.4}, "Tc": {"effective_coordination_number": 4.03, "oxygen_bond_angstrom": 1.748, "share_of_its_oxygens_on_Si": 0.0, "share_of_its_oxygens_on_Hf": 0.25}}, "Si_O_Si_bridges": 42, "oxygens_on_one_Si": 12, "O_O_bonds": 0}, "structure_from_the_learned_potentials": {"cell_angstrom": [10.5, 10.5, 30.0], "elements": "O Si O O O Si Si Si Si O O Si O O O O Si O O O O O O Si O Si O O O O O Si O O O O Si O O Si O O Si O Si Si O O O Si Si Si Si O Si Si O Si O O O Si Si O O O O O O O O O O Hf O O O Hf Hf Hf O O O Hf O O O O Hf Hf Hf Hf O Hf Hf O O O O O Hf Hf O O O Hf Hf Hf O O O O O O O Hf O O O O O O O Hf O O Hf Hf Hf O O Hf O O O O Hf O O O O O O Hf Tc Sr O Sr O Sr O Sr O O O O Sr O O Sr O O O Tc O", "tags": "100111011111110000011000110101110111101010111000010100011101000001110001222211122121211111112122112221212221222211121112211212122111221122112212111111111111111111111", "positions_angstrom": [[4.08, 9.443, 11.969], [4.524, 10.298, 5.899], [1.972, 4.996, 6.445], [3.228, 0.092, 9.815], [1.662, 5.17, 10.442], [4.181, 2.833, 12.477], [3.104, 3.962, 7.016], [8.78, 7.512, 9.751], [5.559, 9.136, 11.321], [1.636, 7.793, 10.9], [5.913, 5.349, 12.836], [0.316, 0.722, 12.766], [3.616, 1.364, 12.248], [7.33, 4.456, 10.814], [4.598, 0.019, 7.537], [3.506, 0.895, 5.236], [0.924, 6.164, 6.911], [7.426, 4.479, 6.293], [9.435, 8.549, 8.609], [1.282, 6.402, 14.851], [6.729, 10.208, 11.712], [1.912, 10.171, 6.841], [0.801, 6.593, 8.48], [9.848, 1.529, 6.244], [0.428, 0.524, 14.342], [3.618, 3.553, 15.613], [3.828, 8.836, 5.675], [0.274, 2.27, 12.378], [4.62, 3.964, 6.348], [3.715, 5.181, 15.894], [4.296, 5.938, 10.643], [0.987, 6.653, 10.079], [3.237, 8.404, 8.194], [5.8, 2.843, 12.312], [8.38, 8.446, 10.983], [3.89, 6.836, 13.258], [3.056, 0.114, 11.432], [7.57, 10.186, 7.493], [8.197, 3.839, 13.135], [2.565, 8.672, 6.72], [9.386, 10.496, 12.32], [9.697, 3.078, 6.65], [6.839, 4.088, 12.371], [5.928, 7.652, 11.795], [4.894, 6.432, 12.109], [2.15, 1.126, 6.119], [9.974, 0.565, 7.557], [9.91, 5.659, 6.527], [6.497, 2.114, 6.88], [3.244, 4.791, 10.13], [7.138, 0.727, 6.309], [8.297, 10.04, 11.256], [8.919, 4.444, 6.998], [8.658, 4.427, 8.617], [4.135, 9.626, 8.822], [7.282, 4.993, 9.304], [5.395, 9.137, 9.694], [4.015, 9.466, 17.308], [6.092, 4.233, 8.495], [1.54, 10.385, 11.972], [2.488, 2.455, 7.015], [8.942, 10.105, 8.375], [6.124, 3.7, 6.951], [1.508, 7.546, 6.237], [8.492, 1.073, 5.464], [7.498, 6.614, 9.233], [8.631, 0.272, 9.828], [9.85, 6.455, 10.393], [3.309, 4.565, 8.481], [6.03, 0.002, 5.363], [0.724, 1.404, 5.387], [3.535, 3.597, 11.177], [3.576, 2.652, 22.946], [5.326, 3.769, 23.227], [0.079, 5.179, 22.745], [5.32, 5.14, 24.696], [3.41, 1.569, 18.932], [5.328, 2.124, 18.335], [7.086, 4.698, 20.494], [7.079, 1.186, 24.337], [7.077, 10.43, 22.755], [8.536, 5.93, 19.871], [1.825, 10.39, 24.709], [1.743, 5.436, 16.427], [7.074, 7.903, 22.938], [5.209, 9.201, 21.119], [1.879, 1.409, 20.968], [8.828, 3.771, 21.155], [5.189, 7.946, 19.469], [3.581, 0.273, 20.616], [10.297, 5.159, 20.602], [1.793, 8.004, 19.373], [3.564, 5.18, 22.745], [1.846, 2.803, 19.461], [8.83, 3.768, 23.23], [8.823, 5.143, 24.697], [3.313, 4.176, 18.916], [5.256, 3.901, 21.147], [8.832, 10.39, 24.707], [5.327, 10.391, 24.71], [5.324, 9.021, 23.237], [3.762, 5.131, 20.56], [3.573, 10.428, 22.753], [6.907, 8.979, 19.17], [0.079, 2.653, 22.948], [3.57, 6.431, 24.331], [1.827, 3.77, 23.234], [9.018, 2.502, 18.65], [0.078, 10.431, 22.749], [0.072, 7.905, 22.941], [5.33, 2.333, 24.756], [1.819, 7.583, 24.76], [2.042, 3.34, 16.068], [0.461, 6.956, 20.3], [5.502, 1.103, 20.244], [3.578, 1.184, 24.337], [5.702, 6.084, 19.852], [1.888, 9.357, 21.07], [6.368, 9.13, 15.666], [1.829, 2.333, 24.764], [5.324, 7.581, 24.759], [0.087, 3.983, 18.976], [7.351, 1.065, 15.192], [7.071, 6.434, 24.326], [9.42, 2.124, 16.861], [7.069, 5.179, 22.741], [7.156, 10.381, 20.592], [8.824, 9.021, 23.233], [0.078, 1.182, 24.337], [6.996, 3.43, 18.938], [3.405, 7.06, 20.193], [0.108, 0.105, 20.549], [7.08, 2.654, 22.943], [8.82, 7.583, 24.758], [7.135, 1.165, 17.967], [1.822, 4.193, 21.046], [1.822, 9.021, 23.234], [3.572, 7.904, 22.946], [10.061, 5.101, 16.064], [0.371, 9.402, 18.925], [1.823, 5.141, 24.707], [8.828, 2.334, 24.764], [8.918, 9.288, 21.1], [0.072, 6.435, 24.33], [9.62, 6.548, 15.047], [0.642, 0.178, 16.692], [4.777, 7.999, 17.443], [1.899, 8.115, 13.271], [8.609, 9.825, 16.901], [9.873, 4.068, 11.279], [5.155, 0.179, 17.24], [5.38, 6.806, 15.265], [8.707, 1.11, 20.164], [9.997, 8.078, 15.705], [3.802, 3.297, 13.985], [1.628, 6.838, 17.779], [9.003, 7.908, 18.71], [9.724, 6.5, 13.343], [3.544, 9.438, 18.964], [9.785, 2.847, 14.717], [0.367, 1.469, 18.959], [7.909, 6.445, 15.359], [2.8, 9.574, 16.333], [7.089, 10.49, 16.454], [4.728, 2.826, 16.538]]}, "structure_after_r2SCAN": {"cell_angstrom": [10.5, 10.5, 30.0], "elements": "O Si O O O Si Si Si Si O O Si O O O O Si O O O O O O Si O Si O O O O O Si O O O O Si O O Si O O Si O Si Si O O O Si Si Si Si O Si Si O Si O O O Si Si O O O O O O O O O O Hf O O O Hf Hf Hf O O O Hf O O O O Hf Hf Hf Hf O Hf Hf O O O O O Hf Hf O O O Hf Hf Hf O O O O O O O Hf O O O O O O O Hf O O Hf Hf Hf O O Hf O O O O Hf O O O O O O Hf Tc Sr O Sr O Sr O Sr O O O O Sr O O Sr O O O Tc O", "tags": "100111011111110000011000110101110111101010111000010100011101000001110001222211122121211111112122112221212221222211121112211212122111221122112212111111111111111111111", "positions_angstrom": [[3.979, 9.295, 11.892], [4.524, 10.298, 5.899], [1.972, 4.996, 6.445], [3.204, 0.082, 9.764], [1.602, 5.125, 10.422], [4.059, 2.684, 12.284], [3.104, 3.962, 7.016], [8.761, 7.502, 9.726], [5.491, 9.029, 11.311], [1.64, 7.739, 10.932], [5.87, 5.218, 12.824], [0.263, 0.612, 12.651], [3.549, 1.184, 12.226], [7.321, 4.458, 10.8], [4.598, 0.019, 7.537], [3.506, 0.895, 5.236], [0.924, 6.164, 6.911], [7.426, 4.479, 6.293], [9.435, 8.549, 8.609], [0.89, 6.083, 14.253], [6.634, 10.125, 11.717], [1.912, 10.171, 6.841], [0.801, 6.593, 8.48], [9.848, 1.529, 6.244], [0.446, 0.318, 14.201], [3.234, 3.198, 15.342], [3.828, 8.836, 5.675], [0.225, 2.165, 12.301], [4.62, 3.964, 6.348], [3.389, 4.788, 15.773], [4.251, 5.766, 10.685], [0.97, 6.632, 10.088], [3.237, 8.404, 8.194], [5.661, 2.768, 12.061], [8.308, 8.415, 10.952], [3.818, 6.674, 13.273], [2.97, -0.019, 11.36], [7.57, 10.186, 7.493], [8.043, 3.541, 13.071], [2.565, 8.672, 6.72], [9.269, 10.468, 12.305], [9.697, 3.078, 6.65], [6.75, 3.946, 12.277], [5.849, 7.538, 11.767], [4.83, 6.316, 12.12], [2.15, 1.126, 6.119], [9.974, 0.565, 7.557], [9.91, 5.659, 6.527], [6.497, 2.114, 6.88], [3.162, 4.703, 10.108], [7.138, 0.727, 6.309], [8.196, 10.002, 11.235], [8.919, 4.444, 6.998], [8.658, 4.427, 8.617], [4.135, 9.626, 8.822], [7.281, 4.994, 9.292], [5.379, 9.092, 9.681], [3.4, 8.804, 16.926], [6.092, 4.233, 8.495], [1.43, 10.282, 11.799], [2.488, 2.455, 7.015], [8.942, 10.105, 8.375], [6.124, 3.7, 6.951], [1.508, 7.546, 6.237], [8.492, 1.073, 5.464], [7.486, 6.611, 9.185], [8.566, 0.251, 9.822], [9.831, 6.455, 10.373], [3.309, 4.565, 8.481], [6.03, 0.002, 5.363], [0.724, 1.404, 5.387], [3.356, 3.366, 10.982], [2.902, 1.914, 22.566], [4.652, 3.03, 22.847], [-0.595, 4.441, 22.365], [4.646, 4.401, 24.316], [2.725, 0.848, 18.558], [4.664, 1.451, 18.027], [6.416, 3.992, 20.146], [6.405, 0.448, 23.957], [6.403, 9.691, 22.375], [7.861, 5.222, 19.525], [1.151, 9.651, 24.329], [1.39, 5.16, 15.886], [6.4, 7.165, 22.558], [4.531, 8.478, 20.736], [1.21, 0.699, 20.612], [8.149, 3.034, 20.769], [4.516, 7.235, 19.107], [2.906, -0.433, 20.243], [9.617, 4.425, 20.231], [1.119, 7.34, 19.041], [2.89, 4.441, 22.366], [1.174, 2.09, 19.114], [8.156, 3.029, 22.85], [8.149, 4.404, 24.317], [2.689, 3.426, 18.575], [4.59, 3.166, 20.766], [8.158, 9.652, 24.327], [4.653, 9.652, 24.33], [4.65, 8.282, 22.857], [3.102, 4.418, 20.193], [2.899, 9.69, 22.373], [6.25, 8.245, 18.805], [-0.595, 1.914, 22.568], [2.896, 5.692, 23.951], [1.153, 3.032, 22.854], [8.345, 1.796, 18.291], [-0.596, 9.692, 22.369], [-0.602, 7.166, 22.561], [4.656, 1.594, 24.377], [1.145, 6.845, 24.38], [1.607, 3.076, 15.56], [-0.204, 6.191, 19.823], [4.83, 0.385, 19.888], [2.904, 0.445, 23.957], [5.03, 5.38, 19.516], [1.222, 8.647, 20.696], [5.629, 8.646, 15.166], [1.155, 1.594, 24.384], [4.65, 6.842, 24.379], [-0.59, 3.258, 18.622], [6.678, 0.553, 14.877], [6.397, 5.695, 23.946], [8.802, 1.467, 16.502], [6.395, 4.44, 22.361], [6.487, 9.64, 20.22], [8.15, 8.282, 22.853], [-0.596, 0.443, 23.957], [6.345, 2.746, 18.572], [2.726, 6.335, 19.779], [-0.598, -0.605, 20.186], [6.406, 1.915, 22.563], [8.146, 6.844, 24.378], [6.494, 0.485, 17.627], [1.155, 3.476, 20.675], [1.148, 8.282, 22.854], [2.898, 7.165, 22.567], [9.781, 4.85, 15.638], [-0.342, 8.697, 18.576], [1.149, 4.402, 24.328], [8.154, 1.595, 24.384], [8.24, 8.564, 20.729], [-0.602, 5.696, 23.951], [9.335, 6.364, 14.652], [-0.011, -0.519, 16.383], [4.206, 7.368, 17.08], [1.914, 8.167, 13.405], [7.922, 9.133, 16.447], [9.848, 4.066, 11.353], [4.496, -0.45, 16.902], [5.252, 6.183, 15.189], [8.024, 0.384, 19.797], [9.855, 7.983, 14.903], [3.658, 3.222, 13.749], [1.049, 6.443, 17.279], [8.323, 7.16, 18.284], [9.0, 6.129, 13.017], [2.87, 8.745, 18.559], [9.651, 2.54, 14.64], [-0.309, 0.758, 18.61], [7.798, 6.419, 15.507], [2.249, 8.878, 15.863], [6.426, 9.902, 16.057], [4.172, 2.268, 16.252]]}, "run_times": ["melt and quench of 2 cells with the learned potential PET-MAD, 64 runs (165 atoms): 2,570 to 5,866 s each on 4 vCPUs (AMD EPYC, Intel Xeon).", "r²SCAN relaxation, 127 runs (165 atoms): 171 to 1,228 s each on 16 vCPUs (AMD EPYC, Intel Xeon).", "HSE06 single point, 4 runs (165 atoms): 699 to 2,235 s each on 16 vCPUs (AMD EPYC, Intel Xeon)."]}